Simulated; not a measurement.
{"formula": "La2PuO6", "space_group": "Immm", "property": "magnetic ordering temperature, exchange couplings and magnons", "method": {"name": "r²SCAN+U (U = 1 eV on Pu) fit to collinear orders' energies, with a classical Monte Carlo", "program": "The DFT code and UppASD 6.0.2", "known_error": "Our tests had too few crystals with such spins to give its error."}, "notes": ["These values belong to the calculated collinear order, which may well not be the real one, and another order would have others.", "The couplings are from the energies of collinear orders, with the relaxed crystal held. 16 runs were made, in cells of up to 36 atoms. The k-meshes have 36 to 100 points.", "The Curie–Weiss temperature is much rougher than an ordering temperature, and can have the wrong sign where couplings compete.", "With the same couplings, quantum spins S would have mean-field and Curie–Weiss temperatures (S + 1)/S times as large as these classical ones.", "With a U the couplings and magnons may still be too strong. Classical spins order too low, which can hide that in the temperature.", "The remaining notes are on the crystal's structure and ground state.", "With spin–orbit coupling a gap in r²SCAN+U is usually too narrow, so it needn't be nearer the real one than the gap without.", "r²SCAN+U can choose the wrong magnetic order, or give one to a crystal that really has none."], "caution": "Some of these results are doubtful; see the notes after them.", "structure": {"cell": {"a": 4.024, "b": 5.566, "c": 11.392}, "sites": [["La", "4i", 0, 0, 0.3386], ["Pu", "2a", 0, 0, 0], ["O", "4h", 0, 0.2788, 0.5], ["O", "8l", 0, 0.2336, 0.1472]], "relaxed_in": "r²SCAN+U (U = 1 eV on Pu)", "starting_structure": "a calculated one, made by putting other elements into a structure from the Materials Project or the Crystallography Open Database and relaxing it with the learned potential PET-OMat"}, "values": {"curie_temperature_K": null}, "ground_state": {"method": "r²SCAN+U", "program": "dft", "energy_above_hull_meV_per_atom": 75, "magnetic_order": "ferromagnetic", "kind_of_order_is_decided_in_this_method": false}, "notes_on_the_results": {"notes": ["Because of the f moments of Pu, none of the figures below is given as a value.", "They are fitted to E = −Σ J e·e over pairs of unit vectors, so a positive J favours parallel spins. There are 5 couplings, out to 8.0 Å, which take in those of longer bonds. The fit misses the energies by 0.06 meV per spin, where those energies span 14 meV per spin. The spins are Pu 2.0 μB, by the orders' net moments. Spin–orbit coupling is left out, and the functional describes the f moments of Pu badly, so what follows may be far from the truth.", "The chief couplings in meV, each with the first atom's number of such neighbours: Pu–Pu +6.59 (2 at 4.02 Å), −0.68 (2 at 5.57 Å), +0.14 (8 at 6.65 Å), +0.17 (4 at 6.87 Å), +0.42 (2 at 8.05 Å).", "All of one atom's couplings add up to: Pu +14.5 meV.", "Cooled in UppASD, the model ends in a spiral with a period of about 15 Å, 0.22 meV per spin below this order. That gain is 3.0% of the cooled state's energy. In that state the Pu–Pu pairs at 5.57 Å that are parallel in this order have a mean cosine of −0.65, and the Pu–Pu pairs at 6.87 Å that are parallel in this order have a mean cosine of −0.65.", "In a classical Monte Carlo (UppASD) the cooled state orders at 17 K, against 58 K in mean field. That state isn't the collinear order that was calculated. The Curie–Weiss temperature is +56 K for these classical spins.", "The remaining notes are on the crystal's structure and ground state.", "Another structure of this formula, one built by analogy with a form of La₂MoO₆, in space group C2/c, lies 57 meV per atom below the crystal.", "The ground state's moments on plutonium are the spins alone, without the orbital moments that spin–orbit coupling brings. The real moments on plutonium, and their order, may be quite different, or they may vanish.", "The magnetic order is undecided, since the lowest states are too close to rank with confidence.", "The gap depends on the order: in r²SCAN+U and on the same k-points, another state, with opposed spins and no net moment, has a gap that is 0.23 eV wider."]}, "run_times": {"this_property": ["r²SCAN+U single point, 14 runs (spin-polarised): from 16 s (18 atoms, 72 k-points) to 1.7 min (36 atoms, 48 k-points) on 16 vCPUs (Intel Xeon), summing to 12 min.", "r²SCAN+U single point, 2 runs (18 atoms, 72 k-points, spin-polarised): 99 s to 1.7 min each on 4 vCPUs (Intel Xeon).", "UppASD, classical Heisenberg Monte Carlo temperature scan with the model's ground state (1 spin and 9 couplings per cell, supercells of some thousands of spins): 62 s on 16 vCPUs (AMD EPYC).", "Together these used 3.8 vCPU-hours."]}}